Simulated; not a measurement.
{"formula": "AgSnSbSe3", "space_group": "P2_1/m", "property": "electric field gradients and quadrupole couplings", "method": {"name": "r²SCAN+rVV10", "program": "dft", "known_error": "In our tests on 74 crystals, 83 quadrupole couplings of various elements lay typically 10% from the measured ones, and within 25% four times in five, though small ones can be far off."}, "notes": ["The gradients are for atoms at rest. Vzz is the tensor's principal value of largest size. A coupling is the size of eQVzz/h, for the isotope's tabulated quadrupole moment Q (Stone, IAEA, INDC(NDS)-0833, 2021). A site's number counts its element's sites in the structure's order.", "Spin–orbit coupling is left out, which can move the gradients at and beside Sn and Sb. In our tests it moved some heavy elements' by next to nothing, and Bi's in Bi₂Se₃ by over half.", "The remaining notes are on the crystal's structure and ground state.", "r²SCAN+rVV10 puts Cu's and Ag's filled d levels too high, so such a compound's gap is typically 0.6 to 1.1 eV too narrow, and can close."], "caution": "Some of these results are doubtful; see the notes after them.", "values": {"sites": {"Ag": {"Vzz_1e21_V_per_m2": -3.82, "asymmetry": 0.64}, "Sn": {"Vzz_1e21_V_per_m2": 8.06, "asymmetry": 0.03}, "Sb": {"Vzz_1e21_V_per_m2": -7.06, "asymmetry": 0.21, "Vzz_axis": "at 39° to its shortest bond (to Se)", "isotope": "121Sb", "quadrupole_coupling_size_MHz": 92.7, "highest_NQR_line_MHz": 27.6}, "Se1": {"Vzz_1e21_V_per_m2": -13.9, "asymmetry": 0.48}, "Se2": {"Vzz_1e21_V_per_m2": 11.8, "asymmetry": 0.34}, "Se3": {"Vzz_1e21_V_per_m2": -4.05, "asymmetry": 0.91}}}, "structure": {"cell": {"a": 8.505, "b": 4.016, "c": 9.248, "beta": 100.44}, "sites": [["Ag", "2e", 0.0747, 0.25, 0.0951], ["Sn", "2e", 0.2102, 0.25, 0.7746], ["Sb", "2e", 0.6836, 0.25, 0.6278], ["Se", "2e", 0.1001, 0.25, 0.3839], ["Se", "2e", 0.5785, 0.25, 0.3384], ["Se", "2e", 0.74, 0.25, -0.0028]], "relaxed_in": "r²SCAN+rVV10", "starting_structure": "a calculated one from the Alexandria database"}, "ground_state": {"method": "r²SCAN+rVV10", "program": "dft", "energy_above_hull_meV_per_atom": 73, "magnetic_order": "none"}, "notes_on_the_results": {"notes": ["By Löwdin's projections, Sb's p orbital along the axis of Vzz holds 0.87 electrons, and the two across it 0.81 each on average. These counts move charge from anions to cations, so they compare only between sites with like neighbours, and to about 0.03 electron. In our tests an imbalance of under 0.2 electron followed the gradient poorly.", "Where the asymmetry is near 1, Vzz's sign and axis say little."]}, "run_times": {"this_property": ["r²SCAN+rVV10 single point with electric field gradients (12 atoms, 120 k-points): 13 s on 16 vCPUs (AMD EPYC).", "r²SCAN+rVV10 single point (12 atoms, 120 k-points): 17 s on 16 vCPUs (AMD EPYC).", "Together these used 8.0 vCPU-minutes."]}}